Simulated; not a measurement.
{"formula": "Am2Zr7O16", "space_group": "R-3", "property": "electric field gradients and quadrupole couplings", "method": {"name": "r²SCAN", "program": "dft", "known_error": "In our tests on 74 crystals, none a known magnet or with a U, 83 quadrupole couplings lay typically 10% from the measured ones, but small ones can be far off, and in four salts with nearly degenerate d orbitals Fe's Mössbauer splittings were mostly 1.6 to 3 times too large."}, "notes": ["The gradients are for atoms at rest. Vzz is the tensor's principal value of largest size. A coupling is the size of eQVzz/h, for the isotope's tabulated quadrupole moment Q (Stone, IAEA, INDC(NDS)-0833, 2021). A site's number counts its element's sites in the structure's order.", "Spin–orbit coupling is left out, which can move the gradients at and beside Am. In our tests it moved some heavy elements' by next to nothing, and Bi's in Bi₂Se₃ by over half.", "The gradients are those of the magnetic state, whose order, uneven filling of the orbitals or slight distortion can give a site a gradient or an asymmetry that the structure's symmetry forbids. Where it makes a site's atoms differ, the largest is given. An NQR line leaves out the hyperfine field of that order, which would split it.", "The remaining notes are on the crystal's structure and ground state.", "Nearly all the compounds of Am from which the hull is built are copies of like elements' compounds, so a missing competing phase is likelier than usual.", "A partly filled 5f shell has several states in r²SCAN, and a calculation can end in one that is up to 0.1 eV per atom above the lowest, with another gap and another ranking of the magnetic orders. In our tests against measurement, r²SCAN bound trivalent americium too weakly, by about 0.8 eV for each Am atom, and tetravalent by 0.4. So it can make americium divalent where it really isn't.", "The ground state's moments on americium are the spins alone, without the orbital moments that spin–orbit coupling brings. In trivalent americium, the usual kind, the orbital moment cancels the spin, so americium may really have no moment.", "r²SCAN puts the filled 5f levels of americium too high and the empty ones too low, so the real gap may be much wider than r²SCAN's, as it was by 1.5 to 2 eV in our tests of three dioxides.", "The ground state's two gaps alone don't show whether spin–orbit coupling has inverted the bands.", "With spin–orbit coupling a gap in r²SCAN is usually too narrow, unless the bands are inverted, so it needn't be nearer the real one than the gap without.", "r²SCAN can choose the wrong magnetic order, or give one to a crystal that really has none."], "caution": "The crystal's structure or ground state is in some doubt; see the notes after the results.", "values": {"sites": {"Am": {"Vzz_1e21_V_per_m2": null}, "Zr1": {"Vzz_1e21_V_per_m2": 5.39, "asymmetry": 0.0, "isotope": "91Zr", "quadrupole_coupling_size_MHz": 22.9, "highest_NQR_line_MHz": 6.88}, "Zr2": {"Vzz_1e21_V_per_m2": 9.98, "asymmetry": 0.44, "isotope": "91Zr", "quadrupole_coupling_size_MHz": 42.5, "highest_NQR_line_MHz": 12.3}, "O1": {"Vzz_1e21_V_per_m2": 0.83, "asymmetry": 0.0, "Vzz_axis": "along c", "isotope": "17O", "quadrupole_coupling_size_MHz": 0.517, "highest_NQR_line_MHz": 0.155}, "O2": {"Vzz_1e21_V_per_m2": 1.08, "asymmetry": 0.0, "Vzz_axis": "along c", "isotope": "17O", "quadrupole_coupling_size_MHz": 0.667, "highest_NQR_line_MHz": 0.2}, "O3": {"Vzz_1e21_V_per_m2": 1.62, "asymmetry": 0.26, "Vzz_axis": "at 66° to its shortest bond (to Zr)", "isotope": "17O", "quadrupole_coupling_size_MHz": 1.01, "highest_NQR_line_MHz": 0.298}, "O4": {"Vzz_1e21_V_per_m2": -1.97, "asymmetry": 0.8, "Vzz_axis": "at 40° to its shortest bond (to Zr)", "isotope": "17O", "quadrupole_coupling_size_MHz": 1.22, "highest_NQR_line_MHz": 0.333}}}, "structure": {"cell": {"a": 6.418, "c": 26.828}, "sites": [["Am", "6c", 0, 0, 0.3335], ["Zr", "3a", 0, 0, 0], ["Zr", "18f", 0.0013, 0.3728, 0.8848], ["O", "6c", 0, 0, 0.2366], ["O", "6c", 0, 0, 0.4275], ["O", "18f", 0.0072, 0.2811, 0.9579], ["O", "18f", 0.0139, 0.2904, 0.1367]], "relaxed_in": "r²SCAN", "starting_structure": "a guess, made by putting other elements into another crystal's structure, with its cell estimated from like compounds, by learned potentials and a fit to DFT's volumes"}, "ground_state": {"method": "r²SCAN", "program": "dft", "energy_above_hull_meV_per_atom": 1, "magnetic_order": "ferromagnetic", "kind_of_order_is_decided_in_this_method": false}, "notes_on_the_results": {"notes": ["In 10²¹ V/m², Vzz comes out as −20.8 (asymmetry 0.00) at Am. That isn't given as a value, since the f shell may be partly filled, and this calculation can't be relied on for which of its orbitals are filled.", "By Löwdin's projections, O2's p orbital along the axis of Vzz holds 1.66 electrons, and the two across it 1.65 each on average; O3's p orbital along the axis of Vzz holds 1.65 electrons, and the two across it 1.66 each on average; O4's p orbital along the axis of Vzz holds 1.69 electrons, and the two across it 1.67 each on average. These counts move charge from anions to cations, so they compare only between sites with like neighbours, and to about 0.03 electron. In our tests an imbalance of under 0.2 electron followed the gradient poorly.", "The remaining notes are on the crystal's structure and ground state.", "The magnetic order is undecided, since the lowest states are too close to rank with confidence."]}, "run_times": {"this_property": ["r²SCAN single point with electric field gradients (25 atoms, 196 k-points, spin-polarised): 56 s on 16 vCPUs (Intel Xeon).", "r²SCAN single point (25 atoms, 196 k-points, spin-polarised): 85 s on 16 vCPUs (Intel Xeon).", "Together these used 38 vCPU-minutes."]}}